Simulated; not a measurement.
{"formula": "Al(HPO4)(H2PO4)·4H2O", "space_group": "P2_1", "property": "refractive index and optical absorption", "method": {"name": "r²SCAN+rVV10 by independent particles, moved to HSE06's gap, without excitons, local fields, phonons or spin–orbit coupling", "program": "dft", "known_error": "In our tests on 54 crystals with direct gaps over 1.2 eV, it missed the refractive index measured below the gap by 3% on average, while Abbe numbers were about a quarter too high, and absorption near the edge was often only half the measured."}, "notes": ["Local fields would lower the index and the absorption most for light polarised perpendicular to its layers. In our tests on four layered semiconductors, that index less the one within the layers was 0.2 to 0.6 too high, so a large birefringence may be half the real one, and a small one many times too small or of the wrong sign.", "The onsets share the error of HSE06's gap. In our tests on 19 crystals other than halides to which it gave over 6 eV, HSE06 missed the measured gap, mostly an edge of absorption, by 0.65 eV on average, and was usually too narrow.", "The remaining notes are on the crystal's structure and ground state.", "The gap in r²SCAN+rVV10 is typically 20 to 30% too narrow, by our tests."], "values": {"refractive_index_at_long_wavelengths": 1.54, "electronic_permittivity": 2.36, "refractive_index_at_589_nm": 1.54, "refractive_index_at_589_nm_by_polarisation": {"at 39° from c": 1.53, "along b": 1.54, "at 23° from a": 1.56}, "birefringence_at_long_wavelengths": 0.034, "birefringence_at_589_nm": 0.035, "abbe_number": 96, "onset_of_direct_absorption_at_1_per_μm_eV": 8.58, "onset_above_band_gap_eV": 0.91, "onset_of_direct_absorption_at_10_per_μm_eV": 9.39, "direct_absorption_at_589_nm_per_μm": 0, "efficiency_of_an_ideal_solar_cell_0.5_μm_thick_by_direct_absorption_percent": 0.0}, "structure": {"cell": {"a": 7.23, "b": 7.409, "c": 8.324, "beta": 106.36}, "sites": [["Al", "2a", 0.0008, 0.0004, 0.2481], ["H", "2a", 0.014, 0.0026, 0.7478], ["H", "2a", 0.1882, 0.7227, 0.2033], ["H", "2a", 0.1891, 0.774, 0.7025], ["H", "2a", 0.284, 0.8929, 0.1389], ["H", "2a", 0.284, 0.6038, 0.6388], ["H", "2a", 0.3588, 0.5026, 0.4187], ["H", "2a", 0.3702, 0.9968, 0.9214], ["H", "2a", 0.4396, 0.1763, 0.1418], ["H", "2a", 0.4399, 0.323, 0.6421], ["H", "2a", 0.4325, 0.4472, 0.9479], ["H", "2a", 0.44, 0.0525, 0.4527], ["P", "2a", 0.189, 0.164, 0.6143], ["P", "2a", 0.1909, 0.3407, 0.1175], ["O", "2a", 0.0508, 0.3169, 0.6143], ["O", "2a", 0.054, 0.1849, 0.1161], ["O", "2a", 0.157, 0.0052, 0.727], ["O", "2a", 0.1598, 0.4976, 0.2281], ["O", "2a", 0.1811, 0.0999, 0.4393], ["O", "2a", 0.1807, 0.4004, 0.9395], ["O", "2a", 0.2031, 0.6425, 0.7107], ["O", "2a", 0.2038, 0.8551, 0.2112], ["O", "2a", 0.4039, 0.217, 0.702], ["O", "2a", 0.4066, 0.2834, 0.2014], ["O", "2a", 0.4295, 0.5094, 0.5378], ["O", "2a", 0.4354, 0.9881, 0.0405]], "relaxed_in": "r²SCAN+rVV10", "starting_structure": "a guess, made by putting other elements into another crystal's structure, and relaxing or resizing it with learned potentials"}, "ground_state": {"method": "r²SCAN+rVV10", "program": "dft", "energy_above_hull_meV_per_atom": 0, "magnetic_order": "none"}, "notes_on_the_results": {"notes": ["Every transition is moved up by 1.34 eV, which makes the least direct gap 7.69 eV, as in HSE06. The band gap in HSE06 is 7.67 eV, and without phonons nothing is absorbed between the two.", "The transition across r²SCAN+rVV10's least direct gap, at Γ, is weak: its Kane energy 2|p|²/m is 0.02 eV, as a mean over polarisations. The first transition at that point whose mean Kane energy is 1 eV or more lies 1.06 eV higher.", "Direct absorption that is under 1 per μm, but can still matter in a thick piece, begins at the least direct gap of 7.69 eV.", "Some polarisation reaches 1 per μm at 8.46 eV, and at 8.86 eV all of them do, a spread of 0.40 eV. The first polarisation lies nearly perpendicular to the bc plane and the last along b, 90° apart.", "Up to 15 eV, the mean ε₂, smoothed by 0.1 eV, has a peak of 2.7 at 12.7 eV."]}, "run_times": {"this_property": ["HSE06 single point with band energies (52 atoms, 18 k-points, bands at 7 k-points): 76 s on 16 vCPUs (Intel Xeon).", "r²SCAN+rVV10 single point with independent-particle optics (52 atoms, 40 k-points, 216 bands, k·p interpolation between the k-points): 61 s on 16 vCPUs (Intel Xeon).", "r²SCAN+rVV10 single point with independent-particle optics (52 atoms, 40 k-points, 1 k-point for the optics, 85 empty bands): 47 s on 16 vCPUs (Intel Xeon).", "Together these used 49 vCPU-minutes."]}}